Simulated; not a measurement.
{"formula": "TaRhIrPd", "space_group": "Pmmm", "property": "relaxed structure and formation energy", "method": {"name": "r²SCAN", "program": "dft", "known_error": "On alloys and other crystals with few anions or none in our tests, it missed measured formation enthalpies by 0.05 eV per atom and volumes by 1.5% on average. Its competing phases and elements may have used any of our builds. Put on one zero, their energies agreed within 0.13 meV per atom in nine of ten, but about one magnetic run in fifty ended in another state."}, "notes": ["A learned potential took the relaxation's first steps, and DFT finished it. No distortion of lower symmetry was looked for, except any that an order of spins or orbitals brings, so the crystal may be unstable against one.", "The values with spin–orbit coupling rest on a further run, with no atom moved. All the others leave it out.", "The hull is built from a list of measured and predicted phases of these elements, in the same method. Most of those were relaxed by a learned potential and then loosely by DFT, which in a few left the potential's cell as it was.", "In our tests the cohesive energies of 22 transition metals missed by 0.4 eV per atom on average, and a compound carries its elements' errors in proportion.", "The states at the Fermi level are averaged over about 0.1 eV.", "Our list of phases has no other structure of this formula, so none was compared."], "structure": {"cell": {"a": 3.795, "b": 3.939, "c": 3.96}, "sites": [["Ta", "1a", 0, 0, 0], ["Rh", "1d", 0.5, 0, 0.5], ["Ir", "1f", 0.5, 0.5, 0], ["Pd", "1g", 0, 0.5, 0.5]], "relaxed_in": "r²SCAN", "before_relaxation": {"source": "a calculated one from the Alexandria database", "space_group": "Pmmm", "cell": {"a": 3.83, "b": 3.967, "c": 3.994}, "sites": [["Ta", "1a", 0, 0, 0], ["Rh", "1d", 0.5, 0, 0.5], ["Ir", "1f", 0.5, 0.5, 0], ["Pd", "1g", 0, 0.5, 0.5]]}}, "values": {"formation_energy_eV_per_atom": -0.563, "energy_above_hull_meV_per_atom": 68, "cohesive_energy_eV_per_atom": 6.72, "band_gap_eV": 0.0, "states_at_fermi_level_per_eV_per_atom": 0.75, "unenhanced_sommerfeld_coefficient_mJ_per_K2_per_mol_of_atoms": 1.76, "density_g_per_cm3": 16.34, "volume_Å3_per_atom": 14.8, "magnetic_order": "none", "formation_energy_with_spin_orbit_eV_per_atom": -0.564, "band_gap_with_spin_orbit_eV": 0.0, "states_at_fermi_level_with_spin_orbit_per_eV_per_atom": 0.76, "dimensions_of_bonding": 3, "is_polar": false, "nearest_neighbours_Å": {"Rh–Pd": 2.73, "Ta–Ir": 2.73}, "neighbours": {"Ta": "4 Ir at 2.73 Å, 4 Rh at 2.74 Å and 4 Pd at 2.79 Å [cuboctahedron]", "Rh": "4 Pd at 2.73 Å, 4 Ta at 2.74 Å and 4 Ir at 2.79 Å [cuboctahedron]", "Ir": "4 Ta at 2.73 Å, 4 Pd at 2.74 Å and 4 Rh at 2.79 Å [cuboctahedron]", "Pd": "4 Rh at 2.73 Å, 4 Ir at 2.74 Å and 4 Ta at 2.79 Å [cuboctahedron]"}, "shortest_distances_of_other_pairs_Å": {"Ta–Ta": 3.79, "Rh–Rh": 3.79, "Ir–Ir": 3.79, "Pd–Pd": 3.79}, "lowest_mixture_of_other_formulas": [{"formula": "Ta2Rh3Ir3", "space_group": "Pmmm", "share_of_atoms": 0.667, "formation_energy_eV_per_atom": -0.706, "structure_is_from": "OQMD"}, {"formula": "TaPd3", "space_group": "I4/mmm", "share_of_atoms": 0.333, "formation_energy_eV_per_atom": -0.481, "structure_is_from": "the Materials Project"}], "energy_above_that_mixture_meV_per_atom": 68}, "notes_on_the_results": {"notes": ["The formation energy is relative to bcc Ta, fcc Rh, fcc Ir and fcc Pd (ferromagnetic in r²SCAN, unlike the real metal; the moments lower that metal by about 10 meV per Pd atom).", "No lower state came from starting with parallel or opposed spins."]}, "run_times": {"relaxation_and_ground_state": ["The learned potential PET-MAD, first guess at the structure, which DFT may not use (4 atoms): 11 s on 4 vCPUs (AMD EPYC).", "r²SCAN single point, 13 runs: from 6 s (4 atoms, 150 k-points, spin-polarised) to 28 s (8 atoms, 320 k-points, spin-polarised, light settings) on 4 vCPUs, summing to 2.8 min.", "r²SCAN relaxation (4 atoms, 640 k-points, 4 steps): 9 s on 4 vCPUs (AMD EPYC).", "r²SCAN relaxation (4 atoms, 3,456 k-points, 3 steps): 16 s on 16 vCPUs (AMD EPYC).", "r²SCAN single point with band energies (4 atoms, 686 k-points, bands at 576 k-points): 21 s on 4 vCPUs (AMD EPYC).", "r²SCAN single point with density of states (4 atoms, 2,304 k-points): 32 s on 4 vCPUs (AMD EPYC).", "r²SCAN+SOC single point with density of states (4 atoms, 2,304 k-points): 26 s on 16 vCPUs (AMD EPYC).", "Together these used 27 vCPU-minutes."]}}